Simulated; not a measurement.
{"formula": "Zr2MnGa2", "space_group": "P4/mbm", "property": "altermagnetism and spin splitting", "method": {"name": "r²SCAN", "program": "dft", "known_error": "Its classing of a given order agreed with a second analysis for all 137 antiferromagnets in our tests, so it is as sure as the calculated order and structure."}, "notes": ["The remaining notes are on the crystal's structure and ground state.", "r²SCAN can give a metal moments that are too large, or that the real one lacks, and can choose the wrong order."], "caution": "The crystal's structure or ground state is in some doubt; see the notes after the results.", "values": {"is_altermagnet": false, "largest_spin_moment_within_a_sphere_μB": 3.85, "best_other_order_less_best_altermagnet_meV_per_magnetic_atom": -44}, "structure": {"cell": {"a": 6.775, "c": 4.013}, "sites": [["Zr", "4g", 0.1725, 0.6725, 0], ["Mn", "2b", 0, 0, 0.5], ["Ga", "4h", 0.3688, 0.8688, 0.5]], "relaxed_in": "r²SCAN", "starting_structure": "a calculated one from the Alexandria database"}, "ground_state": {"method": "r²SCAN", "program": "dft", "energy_above_hull_meV_per_atom": 36, "magnetic_order": "antiferromagnetic", "kind_of_order_is_decided_in_this_method": false}, "notes_on_the_results": {"notes": ["In the calculated order, spins are parallel out to 4.01 Å, and opposed in half of the Mn–Mn pairs at 4.79 Å and in half at 6.25 Å. The real crystal's pattern can be another.", "It isn't an altermagnet, since a translation takes one spin's atoms to the other's, which makes the two spins' bands the same at every k-point. Of the orders that were searched, the best altermagnet lies 44 meV per Mn higher. That compares the best order of each sort on the structure and k-points of the search's rougher runs, and so leaves out what each gains by relaxing.", "The remaining notes are on the crystal's structure and ground state.", "The magnetic order is undecided, since the lowest states are too close to rank with confidence.", "In its magnetic order, a distortion strains the crystal by up to 0.4%, which is averaged out in the structure that is given."]}}